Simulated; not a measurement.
{"material": "amorphous Si₇₆Al₂₄ oxynitride with 43% N", "family": "silicate glasses and oxynitrides", "design": {"base": "Si", "second": "Al", "second_percent": 24, "third": null, "third_percent": 0, "fourth": null, "fourth_percent": 0, "nitrogen": 43}, "nominal_atomic_percent": {"Al": 9.42, "N": 26.12, "O": 34.62, "Si": 29.84}, "method": "One cell of this glass, which learned potentials quenched from the melt and DFT then relaxed. One cell's values scatter about the glass's. Springs kept the hot anions from pairing. So fast a quench leaves more disorder than a real glass has, and the composition may really crystallise or unmix. VASP then calculated the cells in r²SCAN+rVV10 at one k-point, without spin. A cell counts as relaxed if no force is over 0.15 eV/Å. A learned potential proposes how the ions follow a strain or a field, and directions in which it slides are pinned. That can leave one cell's modulus a fifth too high. The moduli are Voigt's averages, an upper bound. Neighbours are counted within 1.32 times the cation's usual distance to its three nearest anions, and their means are over the cations. The mean bond length averages each kind of bond's median. The formation energy is from the elements' crystals and molecules, whose runs had their own cutoff and k-meshes, with no correction. The electrons' responses are plain r²SCAN's. The spectrum is of independent electrons on a finer mesh, with the empty bands raised by HSE06's shift. Tauc's line is fitted where α is 30,000 to 200,000 per cm, and no gap is given where it ends well below the cells' lowest transitions. The index is at 633 nm, from ε∞ in a finite field, with that spectrum's dispersion.", "check_against_measurements": {"summary": "Against measurements on dense films and bulk glasses of oxides and oxynitrides, this method's mean error, and its root-mean-square error in a change, were: density 1% low and 5% (45 cases); Young's modulus 18% low and 21% (29 cases); index 1% high and 3% (34 cases); dielectric constant κ 3% low and 37% (76 cases); Tauc gap 13% low and 23% (31 cases, and 1 with no value). Over amorphous materials of all sorts, they were 1% high and 2% for 50 bond lengths, and 1% high and 13% for 53 coordination numbers. No formation energy or thermal conductivity was compared.", "properties": {"density": {"bar": "met", "least_change_taken_as_resolved": "12%"}, "Young's modulus": {"bar": "missed, with an error in a change of 21% (23% among films), against a bar of 11% and 64% for predicting no change", "least_change_taken_as_resolved": "26%"}, "refractive index": {"bar": "missed, with an error in a change of 4.1% among films, against a bar of 3.5% and 19% for predicting no change", "least_change_taken_as_resolved": "7%"}, "dielectric constant κ": {"bar": "missed, with an error in a change of 37% (45% among films), against a bar of 15% and 90% for predicting no change", "least_change_taken_as_resolved": "45%"}, "Tauc gap": {"bar": "missed, with an error in a change of 23%, against a bar of 9% and 39% for predicting no change", "least_change_taken_as_resolved": "26%"}, "mean bond length": {"bar": "missed, with an error in a change of 2.7% among films, against a bar of 2% and 22% for predicting no change", "least_change_taken_as_resolved": "4%"}, "mean coordination number": {"bar": "missed, with an error in a change of 13% (15% among films), against a bar of 10% and 69% for predicting no change", "least_change_taken_as_resolved": "17%"}}}, "atoms_in_the_cell": {"Al": 9, "N": 27, "O": 35, "Si": 31}, "density_g_per_cm3": 2.897, "youngs_modulus_gpa": 170.701, "mean_coordination": 4.1, "mean_bond_length_angstrom": 1.723, "formation_energy_ev_per_atom": -2.085, "bulk_modulus_gpa": 121.667, "shear_modulus_gpa": 67.409, "failures": [], "structure_from_the_learned_potential": {"cubic_cell_side_angstrom": 10.572, "positions_angstrom": {"Al": [[1.407, 1.213, 0.749], [7.08, 0.774, 3.06], [9.006, 0.964, 5.082], [7.694, 1.055, 0.345], [2.476, 7.339, 2.341], [8.253, 3.952, 3.619], [7.11, 6.401, 1.903], [4.755, 1.535, 8.067], [7.747, 8.74, 5.555]], "N": [[0.303, 6.112, 4.65], [3.965, 6.667, 1.489], [2.236, 8.366, 3.82], [8.007, 5.349, 4.763], [1.378, 2.254, 6.627], [2.74, 4.276, 0.199], [6.171, 2.99, 7.887], [5.928, 5.473, 8.414], [6.403, 9.879, 6.521], [1.916, 5.572, 2.504], [4.38, 9.669, 5.006], [3.633, 4.082, 6.882], [3.28, 1.316, 0.558], [9.114, 7.655, 6.201], [5.925, 1.377, 1.581], [10.046, 3.96, 2.97], [8.198, 9.992, 4.176], [10.393, 5.158, 9.922], [7.421, 0.72, 8.959], [1.357, 4.196, 8.405], [6.337, 7.509, 5.473], [4.838, 10.384, 8.719], [5.26, 4.881, 5.354], [5.233, 3.337, 10.494], [2.107, 3.709, 4.475], [8.931, 2.321, 1.038], [7.056, 4.036, 2.085]], "O": [[2.219, 0.666, 4.598], [0.491, 6.801, 8.013], [5.009, 9.357, 0.935], [0.829, 2.626, 10.546], [8.295, 6.548, 9.237], [10.219, 9.205, 2.412], [8.361, 2.03, 3.545], [7.712, 1.667, 6.141], [9.961, 0.399, 6.453], [4.16, 8.162, 7.198], [5.964, 6.243, 3.151], [9.309, 2.475, 7.974], [8.603, 5.62, 1.097], [0.579, 1.29, 2.235], [0.571, 10.177, 0.087], [7.955, 7.839, 2.407], [10.251, 9.133, 8.317], [2.87, 6.238, 5.31], [6.271, 6.975, 0.248], [4.324, 3.903, 2.288], [3.332, 2.419, 8.754], [2.284, 9.396, 8.711], [4.147, 7.835, 9.625], [1.182, 8.314, 6.169], [1.791, 8.228, 1.035], [4.496, 1.435, 6.392], [10.492, 1.912, 4.45], [7.714, 3.947, 9.937], [9.886, 7.836, 0.242], [6.713, 8.411, 8.666], [9.659, 5.016, 6.893], [7.965, 10.388, 1.641], [0.738, 0.936, 8.666], [3.551, 10.44, 2.628], [5.891, 1.188, 4.22]], "Si": [[10.476, 8.038, 7.134], [3.582, 2.83, 10.392], [3.301, 5.08, 1.629], [7.761, 1.972, 7.711], [10.566, 1.559, 7.378], [1.158, 4.107, 10.106], [5.169, 8.565, 6.001], [8.312, 3.885, 0.891], [5.349, 0.43, 5.492], [0.839, 9.973, 9.012], [0.34, 8.795, 1.032], [1.617, 7.282, 4.984], [5.316, 4.449, 7.02], [3.413, 4.7, 5.29], [1.5, 2.087, 4.931], [0.891, 4.792, 3.61], [9.367, 6.039, 5.581], [4.449, 0.318, 1.377], [6.45, 9.987, 8.289], [2.987, 9.892, 4.049], [6.719, 6.869, 9.15], [3.832, 9.002, 8.555], [5.642, 3.167, 1.631], [8.619, 9.242, 2.687], [2.381, 3.227, 7.567], [9.392, 6.375, 10.413], [9.931, 2.27, 2.606], [0.083, 5.255, 8.154], [4.741, 7.771, 0.541], [6.38, 6.018, 4.676], [6.239, 4.001, 9.311]]}}, "structure_relaxed_by_dft": {"cubic_cell_side_angstrom": 10.555, "positions_angstrom": {"Al": [[1.417, 1.206, 0.761], [7.068, 0.774, 3.051], [8.989, 0.969, 5.071], [7.7, 1.048, 0.335], [2.473, 7.327, 2.336], [8.243, 3.943, 3.61], [7.095, 6.371, 1.903], [4.736, 1.527, 8.054], [7.729, 8.727, 5.553]], "N": [[0.303, 6.098, 4.65], [3.968, 6.67, 1.5], [2.214, 8.35, 3.812], [7.996, 5.343, 4.748], [1.378, 2.229, 6.616], [2.761, 4.298, 0.181], [6.15, 2.976, 7.87], [5.916, 5.458, 8.388], [6.383, 9.861, 6.509], [1.921, 5.56, 2.503], [4.377, 9.641, 4.982], [3.617, 4.071, 6.862], [3.283, 1.319, 0.566], [9.095, 7.645, 6.196], [5.925, 1.378, 1.572], [10.031, 3.954, 2.954], [8.183, 9.98, 4.173], [10.385, 5.164, 9.911], [7.416, 0.721, 8.945], [1.339, 4.17, 8.39], [6.33, 7.484, 5.495], [4.833, 10.369, 8.718], [5.254, 4.861, 5.336], [5.235, 3.327, 10.475], [2.103, 3.7, 4.462], [8.925, 2.317, 1.028], [7.05, 4.053, 2.07]], "O": [[2.23, 0.666, 4.572], [0.494, 6.789, 7.996], [5.047, 9.345, 0.936], [0.853, 2.641, 0.021], [8.287, 6.536, 9.205], [10.203, 9.167, 2.425], [8.346, 2.03, 3.531], [7.691, 1.67, 6.122], [9.931, 0.394, 6.45], [4.133, 8.155, 7.189], [5.943, 6.24, 3.152], [9.284, 2.492, 7.951], [8.592, 5.619, 1.092], [0.568, 1.252, 2.24], [0.572, 10.163, 0.104], [7.933, 7.815, 2.412], [10.22, 9.123, 8.315], [2.872, 6.229, 5.293], [6.263, 6.941, 0.24], [4.32, 3.897, 2.287], [3.325, 2.416, 8.744], [2.27, 9.401, 8.705], [4.133, 7.831, 9.622], [1.184, 8.313, 6.166], [1.788, 8.203, 1.024], [4.471, 1.424, 6.38], [10.473, 1.909, 4.449], [7.71, 3.943, 9.91], [9.858, 7.841, 0.234], [6.703, 8.399, 8.658], [9.631, 5.006, 6.884], [7.959, 10.367, 1.638], [0.7, 0.954, 8.682], [3.541, 10.382, 2.597], [5.869, 1.19, 4.2]], "Si": [[10.457, 8.032, 7.127], [3.58, 2.833, 10.381], [3.307, 5.084, 1.624], [7.74, 1.966, 7.695], [10.539, 1.564, 7.368], [1.171, 4.115, 10.097], [5.151, 8.543, 5.994], [8.313, 3.881, 0.88], [5.332, 0.429, 5.476], [0.824, 9.97, 9.008], [0.339, 8.779, 1.038], [1.611, 7.268, 4.982], [5.3, 4.429, 6.999], [3.407, 4.686, 5.271], [1.505, 2.078, 4.918], [0.886, 4.785, 3.6], [9.35, 6.031, 5.573], [4.458, 0.32, 1.371], [6.442, 9.973, 8.28], [2.983, 9.863, 4.031], [6.706, 6.85, 9.119], [3.817, 8.997, 8.548], [5.64, 3.163, 1.627], [8.598, 9.22, 2.691], [2.374, 3.213, 7.554], [9.373, 6.375, 10.391], [9.917, 2.261, 2.586], [0.08, 5.243, 8.143], [4.748, 7.763, 0.547], [6.369, 6.008, 4.672], [6.233, 3.99, 9.291]]}}, "run_times": ["melt and quench on the learned potential PET-MAD-S 1.6 (with VASP's single points, to correct its pressure), 6 runs (97 to 102 atoms): 5,869 to 8,465 s each on 4 vCPUs (AMD EPYC).", "r²SCAN+rVV10 relaxation in VASP, 6 runs (97 to 102 atoms): 220 to 381 s each on 16 vCPUs (AMD EPYC, Intel Xeon).", "r²SCAN response to a field in VASP, 4 runs (97 to 102 atoms): 423 to 864 s each on 16 vCPUs (AMD EPYC, Intel Xeon).", "r²SCAN+rVV10 force constants in VASP, 4 runs (97 to 102 atoms): 305 to 631 s each on 16 vCPUs (AMD EPYC).", "r²SCAN+rVV10 elastic constants in VASP, 6 runs (97 to 102 atoms): 523 to 1,000 s each on 16 vCPUs (AMD EPYC, Intel Xeon).", "HSE06 levels in VASP, 4 runs (97 to 102 atoms): 66 to 94 s each on 16 vCPUs (AMD EPYC, Intel Xeon).", "r²SCAN optical spectrum in VASP, 4 runs (97 to 102 atoms): 380 to 1,043 s each on 16 vCPUs (AMD EPYC)."]}